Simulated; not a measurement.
{"formula": "LaY7O12", "space_group": "C2/c", "property": "vacancy", "of": {"defect": "O vacancy", "site": ["O", "8f", 0.1278, 0.3584, 0.0296], "charge": 0}, "method": {"name": "r²SCAN supercell, relaxed in a fixed cell", "program": "dft", "known_error": "In 25 pure metals the vacancy's energy was 0.3 eV from the measured one on average and up to 1.1 eV off, and O's in twelve oxides 0.8 eV and up to 1.9; no alloy or metallic compound was checked, and of magnetic compounds only two oxides, whose O vacancies were 0.3 and 0.9 eV too high."}, "notes": ["It is in a supercell of 80 atoms that repeats every 10.7 Å.", "In the compound the chemical potential of O is at most its element's, and wherever it is lower, the vacancy costs less by as much.", "Only the neutral defect was calculated, though in a crystal with a gap a charged one may cost less.", "An element's sites are numbered in the order in which the structure lists them.", "The remaining notes are on the crystal's structure and ground state.", "The gap in r²SCAN is typically 20 to 30% too narrow, by our tests."], "structure": {"cell": {"a": 15.083, "b": 10.706, "c": 10.697, "beta": 134.75}, "sites": [["La", "4a", 0, 0, 0], ["Y", "4b", 0, 0.5, 0], ["Y", "4e", 0, 0.2235, 0.25], ["Y", "4e", 0, 0.7151, 0.25], ["Y", "8f", 0.2194, 0.2513, 0.721], ["Y", "8f", 0.2463, 0.4982, 0.5269], ["O", "8f", 0.0967, 0.3718, 0.4577], ["O", "8f", 0.1067, 0.1333, 0.7555], ["O", "8f", 0.1278, 0.3584, 0.0296], ["O", "8f", 0.1333, 0.1453, 0.2381], ["O", "8f", 0.1407, 0.404, 0.7699], ["O", "8f", 0.1463, 0.107, 0.5146]], "relaxed_in": "r²SCAN", "starting_structure": "an ordered model of a disordered alloy, made by putting other elements into a structure from the Materials Project or the Crystallography Open Database and relaxing it with the learned potential PET-OMat"}, "values": {"formation_energy_with_its_atom_put_in_its_element_eV": 6.93, "the_same_with_no_atom_moved_eV": 7.07, "element_as": "O₂ molecules", "change_of_net_moment_muB": 0.0}, "ground_state": {"method": "r²SCAN", "program": "dft", "energy_above_hull_meV_per_atom": 13, "magnetic_order": "none"}, "notes_on_the_results": {"notes": ["Of the sites that DFT relaxed, the cheapest is O3.", "Relaxing moves the nearest atoms: 4 Y by 0.06 Å outwards on average.", "The crystal's gap in r²SCAN is 4.61 eV, and the vacancy leaves 2.0 electrons in it, about 3.2 eV above the valence band.", "A learned potential (PET-OMat) gave DFT its first guesses, and found no other low minimum by pushing the atoms around this vacancy. Also relaxed: O2, 0.01 eV higher (its largest move is Y's 0.10 Å and its highest filled level lies about 3.3 eV above the valence band); O5, 0.05 eV higher (its largest move is Y's 0.09 Å and its highest filled level lies about 3.2 eV above the valence band); O6, 0.06 eV higher (its largest move is Y's 0.10 Å and its highest filled level lies about 3.4 eV above the valence band); O1, 0.08 eV higher; O4, 0.10 eV higher."]}, "run_times": {"this_property": ["The learned potential PET-OMat, relaxations of a supercell with a vacancy (79 atoms, 6 defect positions): 47 s on 16 vCPUs (Intel Xeon).", "r²SCAN relaxation in a fixed cell, 7 runs (4 k-points): from 25 s (80 atoms, 5 steps) to 32 s (79 atoms, 7 steps) on 16 vCPUs (AMD EPYC), summing to 3.3 min.", "r²SCAN single point, 25 runs: from 12 s (79 atoms, 4 k-points) to 73 s (79 atoms, 4 k-points, spin-polarised) on 16 vCPUs (AMD EPYC), summing to 19 min.", "r²SCAN single point (40 atoms, 2×2×2 k-mesh): 24 s on 4 vCPUs (AMD EPYC).", "Together these used 6.1 vCPU-hours.", "Its runs, timed or not, include those on the perfect crystal, but not any shared ones behind its element's energy."]}}